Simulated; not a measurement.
{"formula": "SrLa2O4", "space_group": "Pnma", "property": "electronic permittivity and Born charges", "method": {"name": "HSE06 perturbation theory, with the ions held, on the structure from r²SCAN", "program": "dft", "known_error": "In our tests of HSE06 on 19 crystals without moments, the electronic permittivity was typically 2% from the measured one, and at worst 35% too low."}, "notes": ["Those differ slightly, which adds to the error of any difference between the runs, and can by itself fail a check.", "The indices and the reflectance, at normal incidence, hold well below the gap and above the vibrations, and the polarisability is by Clausius and Mossotti's relation. A single permittivity is a mean over directions, and the single index and the reflectance follow from the mean electronic permittivity. The principal indices are listed lowest first, and the birefringence is their spread.", "Tensors have x along a and y in the plane of a and b, and a Born tensor is that of the atom at its site's listed position, with a row for each direction of the field. An element's sites are numbered in the structure's order.", "The structure's stability wasn't tested in HSE06.", "The remaining notes are on the crystal's structure and ground state.", "The gap in r²SCAN is typically 20 to 30% too narrow, by our tests."], "caution": "Some of these results are doubtful; see the notes after them.", "values": {"electronic_permittivity": 3.93, "refractive_index": 1.98, "principal_refractive_indices": [1.97, 1.972, 2.008], "birefringence": 0.038, "reflectance_below_the_gap": 0.109, "electronic_polarisability_Å3_per_formula_unit": 13.8, "electronic_permittivity_tensor": [[3.89, 0, 0], [0, 4.03, 0], [0, 0, 3.88]], "born_charges_e": [{"site": "Sr", "mean": 2.5, "tensor": [[2.56, 0, -0.04], [0, 2.46, 0], [-0.08, 0, 2.47]]}, {"site": "La1", "mean": 4.0, "tensor": [[3.9, 0, -0.11], [0, 4.5, 0], [0.07, 0, 3.59]]}, {"site": "La2", "mean": 3.97, "tensor": [[3.68, 0, -0.25], [0, 4.01, 0], [-0.18, 0, 4.21]]}, {"site": "O1", "mean": -2.72, "tensor": [[-2.14, 0, -0.65], [0, -2.98, 0], [-0.69, 0, -3.05]]}, {"site": "O2", "mean": -2.56, "tensor": [[-2.44, 0, 0.21], [0, -2.72, 0], [0.24, 0, -2.5]]}, {"site": "O3", "mean": -2.64, "tensor": [[-3.01, 0, 0.01], [0, -2.71, 0], [-0.03, 0, -2.19]]}, {"site": "O4", "mean": -2.55, "tensor": [[-2.56, 0, -0.12], [0, -2.55, 0], [-0.09, 0, -2.53]]}]}, "structure": {"cell": {"a": 10.286, "b": 3.671, "c": 12.36}, "sites": [["Sr", "4c", 0.2572, 0.25, 0.1451], ["La", "4c", 0.063, 0.25, 0.8801], ["La", "4c", 0.1008, 0.25, 0.3923], ["O", "4c", 0.0173, 0.25, 0.2111], ["O", "4c", 0.0615, 0.25, 0.5855], ["O", "4c", 0.2722, 0.25, 0.805], ["O", "4c", 0.3513, 0.25, 0.5084]], "relaxed_in": "r²SCAN", "starting_structure": "a calculated one from the Alexandria database"}, "ground_state": {"method": "r²SCAN", "program": "dft", "energy_above_hull_meV_per_atom": 43, "magnetic_order": "none"}, "notes_on_the_results": {"notes": ["The field's k-mesh was a little too coarse. So HSE06's response is corrected by two thirds of the change that r²SCAN shows from that mesh to a converged one, since HSE06's electronic permittivity changed by about that share in our tests. Uncorrected, the mean electronic permittivity is 3.89.", "The remaining notes are on the crystal's structure and ground state.", "Learned potentials relaxed some other structures of this formula and put them higher, and DFT didn't calculate them, so one may still be lower."]}, "run_times": {"this_property": ["HSE06 single point (28 atoms, 6 k-points): 21 s on 16 vCPUs (AMD EPYC).", "HSE06 DFPT permittivity and Born charges with their ground state (28 atoms, 6 k-points): 15 min on 16 vCPUs (AMD EPYC).", "r²SCAN DFPT permittivity and Born charges with their ground state (28 atoms, 6 k-points): 79 s on 16 vCPUs (AMD EPYC).", "r²SCAN DFPT permittivity and Born charges with their ground state (28 atoms, 20 k-points, further k-points of its own for the field's response): 31 s on 16 vCPUs (AMD EPYC).", "Together these used 4.6 vCPU-hours."]}}